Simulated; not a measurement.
{"formula": "KBa3RuO6", "space_group": "R-3c", "property": "altermagnetism and spin splitting", "method": {"name": "r²SCAN", "program": "dft", "known_error": "Its classing of a given order agreed with a second analysis for all 137 antiferromagnets in our tests, and r²SCAN overstated the largest splitting by 40% in the one metal that we set against photoemission (Yang et al., arXiv:2405.12575)."}, "notes": ["The remaining notes are on the crystal's structure and ground state.", "r²SCAN can choose the wrong magnetic order, or give one to a crystal that really has none."], "caution": "The crystal's structure or ground state is in some doubt; see the notes after the results.", "values": {"is_altermagnet": true, "largest_spin_moment_within_a_sphere_μB": 1.58, "wave_type": "g", "mean_splitting_in_the_top_1_eV_of_filled_states_eV": 0.011, "mean_splitting_in_the_bottom_1_eV_of_empty_states_eV": 0.004, "largest_splitting_in_those_filled_states_eV": 0.072, "is_clearly_below_other_sorts_of_order": true, "best_other_order_less_best_altermagnet_meV_per_magnetic_atom": 4.3}, "structure": {"cell": {"a": 10.072, "c": 12.684}, "sites": [["K", "6a", 0, 0, 0.25], ["Ba", "18e", 0.3596, 0, 0.25], ["Ru", "6b", 0, 0, 0], ["O", "36f", 0.0186, 0.171, 0.4101]], "relaxed_in": "r²SCAN", "starting_structure": "a guess, made by putting other elements into another crystal's structure, and relaxing or resizing it with learned potentials"}, "ground_state": {"method": "r²SCAN", "program": "dft", "energy_above_hull_meV_per_atom": 0, "magnetic_order": "antiferromagnetic"}, "notes_on_the_results": {"notes": ["In the calculated order, spins are opposed in all of the Ru–Ru pairs at 6.19 Å and in all at 6.34 Å. The real crystal's pattern can be another.", "It is an altermagnet, of g-wave type. No translation or inversion takes one spin's atoms to the other's, but a twofold rotation does. So the two spins' bands are split, with a sign that changes across four surfaces through Γ. Of the orders that were searched, the best that isn't an altermagnet lies 4.3 meV per Ru higher. That compares the best order of each sort on the structure and k-points of the search's rougher runs, and so leaves out what each gains by relaxing. An order that alternates from cell to cell is no altermagnet. For each of the 3 distinct ways to double the cell, the one that is most like this order was also run, with no atom moved from this order's own relaxed structure. The lowest of those, which alternates across the (012) planes, lies 4.3 meV per Ru higher. The energy that is given for the best other order counts the lowest of the doubled cells too.", "The splittings leave out spin–orbit coupling, and are between each band and the same band of the other spin at its k-point. A mean splitting is over a mesh of 251 k-points that is skewed to keep off the planes where symmetry allows no splitting. The largest splitting found in the top 1 eV of the filled states is 0.072 eV, between −0.86 and −0.79 eV from the valence top, at a point near k = (0.25, 0.18, 0.4). Bands are paired in order of energy, which understates a splitting where they cross. Here k is in the reciprocal axes of the conventional cell.", "The remaining notes are on the crystal's structure and ground state.", "Without a U, the gap in r²SCAN of a compound with moments on an open d shell can be several times too narrow.", "The ground state leaves out spin–orbit coupling, which is strong on Ru, and can change or remove the moments, and with them the order and any gap."]}, "run_times": {"this_property": ["r²SCAN single point with band energies (22 atoms, 108 k-points, bands at 125 k-points, spin-polarised): 64 s on 16 vCPUs (Intel Xeon).", "r²SCAN single point, 4 runs (spin-polarised): from 17 s (22 atoms, 4×4×4 k-mesh) to 34 s (44 atoms, 32 k-points) on 16 vCPUs (Intel Xeon), summing to 98 s.", "Together these used 43 vCPU-minutes."]}}